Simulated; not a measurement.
{"formula": "Ba3Fe2O5Te", "space_group": "P4/mmm", "property": "lattice thermal conductivity", "of": {"temperature_K": 300}, "method": {"name": "the phonons' Boltzmann equation with three-phonon, four-phonon and isotope scattering but none by spins, and wave-like tunnelling between branches, on forces from r²SCAN", "program": "The DFT code, phono3py 4.13 and FourPhonon 1.3, with our own scripts for the force constants", "known_error": "In our test of r²SCAN near 300 K on 7 crystals with such strongly damped phonons, it was typically a factor of 1.4 from the measured value, and mostly too low. None of those was a metal or a magnet, or held hydrogen."}, "notes": ["The crystal is taken as perfectly ordered, and any mixing of its elements on one kind of site, as in a solid solution, would usually lower the conductivity, and greatly if their masses differ widely.", "The conductivity is a mean over directions, for the perfect lattice as it is at 0 K, whether or not that survives to this temperature.", "The force constants were fitted to the forces in 42 randomly displaced supercells, with Born charges found by perturbation theory with PBEsol+U, on the crystal as relaxed in that, with a U of 3.5 eV on Fe.", "The forces are those of the antiferromagnetic state that was calculated, at 0 K. Heat that the spins carry is left out, and so is their scattering of phonons. That scattering would lower the lattice's part, above all where the spins are disordered. In our test at 300 K, MnF₂, MnO and MnTe, and NiO and Fe₂O₃ with a U, came out at 0.7 to 1.4 times their measured conductivities, but Cr₂O₃ at 3.4 times.", "The strongest bonds set the cubic forces' share, which says little of a loosely held atom.", "The carriers' medians are weighted by the heat that each mode carries, and that of the free path needn't be the product of the other two. These medians follow whichever modes still carry the heat, so more scattering can raise them.", "Branches are counted from the lowest at each wavevector.", "The phonons' mesh has 845 wavevectors, and a listed mode's share of the heat is that of all its equivalent wavevectors together. The modes nearest Γ also stand for the longer waves that the mesh misses, so their shares, and those of the lowest frequencies, depend on the mesh.", "Tunnelling between branches is in the conductivity, and is left out of the shares of the heat and of the medians.", "An element's sites are numbered in the order in which the structure lists them.", "The heat capacity and the diffusivity too are the vibrations' alone.", "Wavevectors q are in the reciprocal axes of the conventional cell.", "The values leave out spin–orbit coupling.", "The remaining notes are on the crystal's structure and ground state.", "The ground state's two gaps alone don't show whether spin–orbit coupling has inverted the bands.", "With spin–orbit coupling a gap in r²SCAN is usually too narrow, unless the bands are inverted, so it needn't be nearer the real one than the gap without.", "r²SCAN can choose the wrong magnetic order, or give one to a crystal that really has none."], "caution": "Some of these results are doubtful; see the notes after them.", "structure": {"cell": {"a": 4.048, "c": 12.009}, "sites": [["Ba", "1a", 0, 0, 0], ["Ba", "2g", 0, 0, 0.3276], ["Fe", "2h", 0.5, 0.5, 0.156], ["O", "1c", 0.5, 0.5, 0], ["O", "4i", 0, 0.5, 0.1792], ["Te", "1d", 0.5, 0.5, 0.5]], "relaxed_in": "r²SCAN", "starting_structure": "a calculated one from the Materials Project"}, "values": {"conductivity_W_per_m_K": 2.7, "conductivity_by_axis_W_per_m_K": {"a": 3.0, "b": 3.0, "c": 1.9}, "isotopically_pure_conductivity_W_per_m_K": 2.7, "conductivity_in_100_nm_grains_W_per_m_K": 2.2, "conductivity_by_axis_within_one_100_nm_grain_W_per_m_K": {"a": 2.6, "b": 2.6, "c": 1.3}, "frequency_below_which_heat_is_carried_in_100_nm_grains_cm-1": {"50%": 73, "90%": 297}, "percent_of_heat_by_the_lowest_three_branches_in_100_nm_grains": 45, "lattice_thermal_diffusivity_mm2_per_s": 1.3, "isochoric_heat_capacity_MJ_per_m3_K": 2.04, "heat_carriers": {"median_free_path_nm": 12, "median_speed_km_per_s": 2.5, "median_lifetime_ps": 6.2, "percent_of_heat_capacity_that_carries_half_the_heat": 1.7}, "frequency_below_which_heat_is_carried_cm-1": {"50%": 62, "90%": 274}, "percent_of_heat_by_frequency_cm-1": {"0 to 50": 39, "50 to 100": 33, "100 to 150": 9, "150 to 200": 4, "200 to 250": 3, "250 to 300": 3, "300 to 350": 4, "over 350": 4}, "percent_of_heat_by_branch": {"1": 14, "2": 21, "3": 20, "4": 6, "5": 6, "6": 3, "7 to 33": 30}, "modes_that_carry_the_most_heat": [{"branch": 3, "at": "q = (0, 0, 1/5)", "equivalent_wavevectors": 2, "frequency_cm-1": 24, "speed_km_per_s": 4.2, "lifetime_ps": 91, "percent_of_heat": 5.6}, {"branch": 2, "at": "q = (1/13, 0, 0)", "equivalent_wavevectors": 4, "frequency_cm-1": 22, "speed_km_per_s": 3.3, "lifetime_ps": 38, "percent_of_heat": 3.5}, {"branch": 2, "at": "q = (1/13, 0, 1/5)", "equivalent_wavevectors": 8, "frequency_cm-1": 27, "speed_km_per_s": 3.1, "lifetime_ps": 22, "percent_of_heat": 3.0}, {"branch": 1, "at": "q = (1/13, 0, 0)", "equivalent_wavevectors": 4, "frequency_cm-1": 18, "speed_km_per_s": 2.8, "lifetime_ps": 34, "percent_of_heat": 2.3}, {"branch": 3, "at": "q = (1/13, 0, 1/5)", "equivalent_wavevectors": 8, "frequency_cm-1": 40, "speed_km_per_s": 4.5, "lifetime_ps": 7.6, "percent_of_heat": 2.1}, {"branch": 3, "at": "q = (1/13, 1/13, 1/5)", "equivalent_wavevectors": 8, "frequency_cm-1": 53, "speed_km_per_s": 4.5, "lifetime_ps": 7.6, "percent_of_heat": 1.9}, {"branch": 1, "at": "q = (1/13, 0, 1/5)", "equivalent_wavevectors": 8, "frequency_cm-1": 21, "speed_km_per_s": 2.4, "lifetime_ps": 23, "percent_of_heat": 1.8}, {"branch": 3, "at": "q = (1/13, 0, 0)", "equivalent_wavevectors": 4, "frequency_cm-1": 30, "speed_km_per_s": 4.7, "lifetime_ps": 8.3, "percent_of_heat": 1.5}], "heat_capacity_weighted_anharmonic_linewidth_percent_of_frequency": 6.6, "cubic_forces_at_classical_thermal_displacements_percent_of_harmonic": 16, "four_phonon_percent_of_heat_carrying_phonons_scattering": 7, "tunnelling_percent_of_conductivity": 14}, "ground_state": {"method": "r²SCAN", "program": "dft", "energy_above_hull_meV_per_atom": 34, "magnetic_order": "antiferromagnetic"}, "notes_on_the_results": {"notes": ["The conductivity would be 7% higher without four-phonon scattering, and unchanged in the relaxation-time approximation.", "Our own correction for the longest sound waves, which phono3py's mesh samples poorly, gives 9% of the conductivity.", "The grains' walls are taken to scatter every phonon. The conductivity in grains includes 0.38 W/(m K) of tunnelling, which was calculated again with the walls' scattering added to the modes' widths. The values by axis within one grain include tunnelling.", "Tunnelling isn't calculated again for the mean values without four-phonon scattering and with one isotope of each element, but is held at 0.38 W/(m K).", "By the fitted force constants, the lowest optical mode at Γ is 71 cm⁻¹, moving the atoms mostly perpendicular to c, with 53% of its kinetic energy on Ba (44% on Ba1) and 36% on Te; and the lowest mode of the waves that double the cell, at Z, is 35 cm⁻¹, moving the atoms mostly perpendicular to c, with 64% of its kinetic energy on Ba (36% on Ba1 and 28% on Ba2), 23% on Fe and 13% on O. Under 40 cm⁻¹ the fit can be off by tens of cm⁻¹, and can hide a weak instability. A mode can be low because its atoms are heavy, so these shares needn't show which atom is held most loosely.", "At 300 K its phonons are strongly damped. Heat then also shifts their frequencies, which is left out, and can change the value by a third or more.", "A separate calculation of its harmonic spectrum, by frozen waves, found no imaginary mode at its own wavevectors.", "The remaining notes are on the crystal's structure and ground state.", "Without a U, the gap in r²SCAN of a compound with moments on an open d shell can be several times too narrow."]}, "run_times": {"this_property": ["Drawing of randomly displaced supercells: 2 s on 4 vCPUs (AMD EPYC).", "r²SCAN single point, 46 runs (spin-polarised): from 21 s (66 atoms, 6 k-points) to 3.6 min (110 atoms, 6 k-points) on 16 vCPUs, summing to 49 min.", "PBEsol+U single point, 6 runs (22 atoms, spin-polarised): from 9 s (16 k-points, light settings) to 29 s (128 k-points) on 4 vCPUs (AMD EPYC), summing to 1.7 min.", "PBEsol+U search for the lowest filling of the orbitals, 2 runs (22 atoms, 8 k-points, spin-polarised, light settings): 10 to 91 s each on 4 vCPUs (AMD EPYC).", "PBEsol+U relaxation (22 atoms, 75 k-points, spin-polarised, 6 steps): 23 s on 16 vCPUs (AMD EPYC).", "PBEsol+U single point with band energies, 3 runs (22 atoms, 100 k-points, spin-polarised): from 15 s (bands at 16 k-points) to 24 s (bands at 58 k-points) on 16 vCPUs (AMD EPYC), summing to 58 s.", "PBEsol+U single point with band energies, 3 runs (22 atoms, 100 k-points, bands at 6 k-points, spin-polarised): 23 to 25 s each on 4 vCPUs (AMD EPYC), summing to 73 s.", "PBEsol+U DFPT permittivity and Born charges with their ground state (22 atoms, 100 k-points, 400-point k-mesh for the field's response in a reduced basis, spin-polarised): 11 min on 16 vCPUs (Intel Xeon).", "phono3py and FourPhonon, phonon Boltzmann transport with three-phonon scattering and randomly sampled four-phonon processes, after a fit of force constants to given forces (11 atoms, 845 three-phonon q-points): 4.8 min on 16 vCPUs (AMD EPYC).", "Together these used 18 vCPU-hours."]}}